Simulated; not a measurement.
{"title": "A matched pair for the selective deposition of Mo: MoCl₅, with BuSH as the inhibitor, on Mo(110) and on fluorinated SiO₂", "precursor": "MoCl₅ [molybdenum pentachloride]", "inhibitor": "BuSH [butanethiol]", "co-reactant": "H₂ [hydrogen]", "series": ["Selective deposition: MoCl₅ [molybdenum pentachloride], after BuSH [butanethiol], on two surfaces. The first is bare Mo(110), and the second is each member in turn"], "method": "Plane-wave PAW DFT, on periodic slabs. Learned potentials quenched any glass and proposed the poses and paths, and r²SCAN+rVV10 refined the lowest, so it gives the structures, bond lengths and charges. The other functionals' energies are single points on those structures, with hybrids only where the slab has a gap. A lower pose or path may exist, and only a few sorts of first reaction were searched. On a layer those were up to three sorts at what is left of the surface, and one attack on the inhibitor.", "known_errors": "Such calculations failed our test of whether they predict a measured selectivity. A kinetic rule, which we fixed beforehand, turned their energies into a call of growth on one surface, on the other, or with no selectivity. It was right for 22 of 50 published cases (44%), where always saying “no selectivity” is right for 25. Of the 25 selective cases it got 6 and had 3 backwards, and it called 9 of the other 25 selective. Where all the functionals agreed it was right for 19 of 38. On 24 further cases it got 11, as does that same guess. This tests the slabs, the energies and that rule together, and says nothing of any one energy's accuracy. The simpler comparisons of rates that are given here weren't tested themselves, and neither they nor the methods' agreement should be read as a forecast of whether or where a film grows. Each surface is one small, ideal patch, which is taken to stay as it is. A rate is that of the most reactive site that was found, however scarce, so a face with few such sites can seem as reactive as one with many. Steps, grain boundaries, dirt, later reactions, the precursor's decomposition in the gas and the growth of nuclei are left out, so a ratio of first steps' rates isn't a film's selectivity. This method's transition states missed our check against measurements: r²SCAN+rVV10 put 18 of 19, mostly of small molecules on silicon and metals, lower against the gas than experiments do, and was off by 0.38 eV on average (76% of their mean size, or 3.7 decades in a rate at 250 °C), and rev-vdW-DF2 by 0.30 eV (59%). A second check judged r²SCAN+rVV10's mean errors by pass marks that we fixed beforehand. Its measurements are mostly of small molecules, and its desorptions mostly of weakly bound ones, near 200 K. The 55 free-energy barriers to desorption from metals were 22% off, mostly too high, which passes, but is no better than guessing one value for all (rev-vdW-DF2 was 30% off, mostly too low, and misses). Without Au and Ag r²SCAN+rVV10's error is 32%, which would miss. The 31 on bare oxides and graphite were 18% off, which passes (rev-vdW-DF2 was 29% off, and misses). The 20 prefactors of desorption were 1.5 decades off, mostly too high, which only just passes, but is no better than guessing one value for all. The 16 free-energy barriers to a first reaction on metals were 26% off, mostly too low, which misses (rev-vdW-DF2 was 26% off, mostly too low, and misses). The 14 free-energy barriers to a layer's decomposition on metals were 51% off, mostly too high, which misses, and is no better than guessing one value for all (rev-vdW-DF2 was 50% off, and misses). The worst was four times too high, in a perfect layer that left its fragments no free site, and 3 more layers gave no value. The 10 chances that a precursor reacts at a collision were 4.2 decades off, too high in 8, which misses, and is no better than guessing one value for all (rev-vdW-DF2 was 4.0 decades off, too high in 8, and misses). About half of those references are our estimates from the dose that saturates a face, whereas the calculation is for its best site. The 12 chances that H₂ or CH₄ reacts at a collision with a metal were 1.6 decades off, too high in 12, which passes (rev-vdW-DF2 was 1.0 decades off, too high in 10, and passes). The 43 full layers' densities were 27% off, which misses. On metals the outcome was right for 42 of 43 molecules that react on heating, and 18 of 27 that leave whole, which misses. Another 5 of its slowest cases hadn't ended. No rate was checked for a precursor of Mo, Ru or Hf, on a native oxide, or for any precursor on a layer. The fluorinated SiO₂ slab isn't in its lowest form. The values here count from the slab as it was prepared, unless they say otherwise.", "definitions": "Energies are electronic ones, in eV, with no zero-point term. A binding energy, a top and a reaction energy count from the surface and the molecule apart, and are negative where they lie lower. A reaction's top is its highest saddle, or what stands in for one, and its products may lie higher still. Its barrier is that top above the whole molecule's bound state, as it's given. No barrier was searched between that state and the gas or a path's start, so the desorption barrier is taken as the binding's size. A reaction's values are those of the site where its path was followed, and its product may lie lower at another. A table of the fastest reaction's rates takes each method's own fastest at each temperature. But on a layer each reaction's way in from the gas was followed too, and gives the top where it's the harder step. A layer's loss counts from the intact layer, with any co-reactant apart. It's that of one of the better-held molecules, so a weaker one may go sooner, and the last ones later. A method that has no value for it is given r²SCAN+rVV10's in the fates. Those and the uptakes are a freshly dosed layer's, before any co-reactant. A star marks what is bound to the surface, and ·H a molecule or ligand that has taken up a hydrogen.", "rates": {"about": "Rates are by transition-state theory, from each named method's energies on r²SCAN+rVV10's structures, with a value for each temperature. The spread is the range of the methods' logarithms. rev-vdW-DF2 and optB88-vdW are close kin, so their agreement shows little. Gases are ideal, with their translation, rigid rotation, symmetry number and spin. Calculated vibrations are r²SCAN+rVV10's harmonic ones, of the whole molecule and of the surface's light atoms that it engages. A small imaginary one counts as real, and any under 50 cm⁻¹ is raised to that. Vibrations from the clean face are r²SCAN+rVV10's harmonic ones for the same sort of state without the inhibitor, so they leave out any entropy that crowding takes. Estimated vibrations come from a rule of ours, which turns a gas's rigid motions into soft vibrations and is fitted to calculated ones, so their prefactors are only typical ones. On 919 calculated states, most of them outside that fit, it misses the free energy's thermal part by 12% on average (about 13-fold in a rate at 280 °C), and by far more with bulky ligands, so it's shifted to match a like calculated state where there is one. Every site is taken to cover 0.2 nm², to match the calculated one, to ignore its neighbours and to trap each molecule that strikes it while it's empty. Desorption follows from that by detailed balance. “At once” marks a constant over kT/h, about 10¹³ s⁻¹, where this theory fails and no spread is given. A reaction's rate is how fast an unreacted site is converted for good, if that were its only reaction. A product can fall back until its by-product leaves, or until a further step uses it up, which is assumed to take a second. Only the time that a site spends unreacted is counted, unless a reaction's note says otherwise, so a rate can exceed that step's. A reaction with no barrier, whose product lies below the bound molecule, is taken straight from the gas, with no wait as that molecule, so its rate is an upper limit. A layer's group that leaves as a molecule counts as lost only once it's in the gas. An H atom that splits off an arriving molecule on a metal is assumed not to return. The rate includes the wait for a molecule, so it can't exceed the collisions, and methods that all reach that limit may still differ on the barrier. Tunnelling, other conformers and a weakly bound molecule's free gliding are left out, so the spread isn't the whole error. These are single steps on an ideal face, and not rates of growth.", "celsius": [250, 400, 550], "pressures_Pa": {"precursor": 10, "inhibitor": 100, "co-reactant": 100}}, "surfaces": {"Mo(110)": {"is": "bare Mo(110)", "work_function_eV": {"r²SCAN+rVV10": 4.74}}, "fluorinated SiO₂": {"is": "amorphous SiO₂ with 4.1 F per nm²", "note": "This is one patch of 1.5 nm² of one glass, whose sites differ from each other and from other patches'. It has strained small rings, and hollows about 5 Å deep. Its highest filled level lies at its back.", "slab's_band_edges_from_the_vacuum_eV": {"r²SCAN+rVV10": {"highest_filled": -8.84, "lowest_empty": -2.34}, "HSE06-D3(BJ)": {"highest_filled": -9.82, "lowest_empty": -2.16}}}}, "precursor_on_the_clean_surfaces": {"Mo(110)": {"cell": "1.12 nm², 64 atoms before the gas, 3×3 k-points and 510 eV", "doubts": ["Some of these results are doubtful; see the notes after them."], "whole_molecule": {"held_by": "4 bonds between its Mo and the face's Mo and 8 bonds between its Cl and the face's Mo", "shortest_distances_Å": {"its Mo to the face's Mo": 2.58, "its Cl to the face's Mo": 2.41}, "its_most_stretched_bond": "Mo–Cl, by 16%", "bader_charge_of_the_bound_molecule_e": -1.8, "binding_energy_eV": {"r²SCAN+rVV10": -6.78, "rev-vdW-DF2": -6.31, "optB88-vdW": -6.23, "spread": "0.55 eV (8%)"}, "vibrations": "calculated", "desorption": {"log10_prefactor_per_second_at_400_C": 17.4, "log10_rate_constant_per_second": {"r²SCAN+rVV10": [-46.6, -32.3, -23.3], "rev-vdW-DF2": [-42.0, -28.8, -20.4], "optB88-vdW": [-41.3, -28.2, -19.9], "spread": [5.3, 4.1, 3.4]}}}, "fastest_reaction_by_r²SCAN+rVV10_at_400_C": {"equation": "MoCl₅ → MoCl₄* + Cl*", "doubts": ["Some of these results are doubtful; see the notes after them."], "sort": "scission of its Mo–Cl bond", "bader_charge_of_the_gas's_atoms_at_its_end_e": -2.19, "vibrations": "calculated", "notes_on_the_results": {"doubts": ["No barrier was found on the path to its product, so its rate is an upper limit."]}}, "notes_on_the_results": {"doubts": ["The search for poses also met a reacted state (MoCl₅ → MoCl₃* + Cl* + Cl*) at about -7.7 eV in r²SCAN+rVV10, below the bound molecule and every product on the surface that is given. No path to it is given, so the molecule may be held more firmly than these values and rates suggest."]}}, "fluorinated SiO₂": {"cell": "1.45 nm², 95 atoms before the gas, 1×1 k-points and 570 eV", "whole_molecule": {"held_by": "no bond or hydrogen bond, going by distances", "shortest_distances_Å": {"its Cl to the face's Si": 3.63}, "bader_charge_of_the_bound_molecule_e": 0.04, "binding_energy_eV": {"r²SCAN+rVV10": -0.67, "rev-vdW-DF2": -0.52, "optB88-vdW": -0.83, "HSE06-D3(BJ)": -0.89, "spread": "0.37 eV (55%)"}, "vibrations": "calculated", "desorption": {"log10_prefactor_per_second_at_400_C": 16.9, "log10_rate_constant_per_second": {"r²SCAN+rVV10": [11.8, 13.0, "at once"], "rev-vdW-DF2": ["at once", "at once", "at once"], "optB88-vdW": [10.3, 11.8, 12.7], "HSE06-D3(BJ)": [9.7, 11.4, 12.4]}}}, "fastest_reaction_by_r²SCAN+rVV10_at_400_C": {"equation": "F* + MoCl₅ → Cl* + MoFCl₄", "sort": "a swap of its Cl for the face's F", "lengths_at_its_top_Å": {"F–Si, parting": 1.74, "Mo–F, forming": 2.18, "Cl–Si, forming": 2.43}, "reaction_energy_with_the_by_product_in_the_gas_eV": {"r²SCAN+rVV10": 0.44, "rev-vdW-DF2": 0.42, "optB88-vdW": 0.42, "HSE06-D3(BJ)": 0.43, "spread": "0.02 eV (5%)"}, "desorption_barrier_of_the_by_product_eV": {"r²SCAN+rVV10": 0.26, "rev-vdW-DF2": 0.18, "optB88-vdW": 0.37, "HSE06-D3(BJ)": 0.37, "spread": "0.19 eV (73%)"}, "vibrations": "calculated", "log10_prefactor_per_second_at_400_C": 12.0}, "other_reactions": [{"equation": "MoCl₅ → MoCl₄* + Cl*, opening one of the face's Si–O bonds", "notes_on_the_results": {"doubts": ["At 400 °C its product mostly falls back."]}}, {"equation": "MoCl₅ → MoCl₄* + Cl*"}]}}, "inhibitor_on_the_clean_surfaces": {"Mo(110)": {"cell": "1.12 nm², 64 atoms before the gas, 3×3 k-points and 510 eV", "whole_molecule": {"held_by": "2 bonds between its S and the face's Mo", "shortest_distances_Å": {"its S to the face's Mo": 2.42}, "bader_charge_of_the_bound_molecule_e": -0.24, "binding_energy_eV": {"r²SCAN+rVV10": -2.05, "rev-vdW-DF2": -1.85, "optB88-vdW": -1.84, "spread": "0.21 eV (10%)"}, "vibrations": "calculated", "desorption": {"log10_prefactor_per_second_at_400_C": 17.8, "log10_rate_constant_per_second": {"r²SCAN+rVV10": [-0.9, 3.3, 5.9], "rev-vdW-DF2": [1.0, 4.8, 7.1], "optB88-vdW": [1.1, 4.9, 7.2], "spread": [2.0, 1.6, 1.3]}}}, "fastest_reaction_by_r²SCAN+rVV10_at_400_C": {"equation": "BuSH → C₄H₉S* + H*", "sort": "a reaction in which its S–H bond parts", "lengths_at_its_top_Å": {"S–H, parting": 1.41}, "bader_charge_of_the_gas's_atoms_at_its_end_e": -1.1, "reaction_energy_eV": {"r²SCAN+rVV10": -3.77, "rev-vdW-DF2": -3.44, "optB88-vdW": -3.4, "spread": "0.37 eV (10%)"}, "vibrations": "calculated and estimated", "log10_prefactor_per_second_at_400_C": 12.4}, "other_reactions": [{"equation": "BuSH → SBu* + H*, by S–H scission", "r²SCAN+rVV10": {"reaction_energy_eV": -3.78}}, {"equation": "BuSH → C₄H₉S* + H*, by C–H scission", "r²SCAN+rVV10": {"reaction_energy_eV": -2.39}}]}, "fluorinated SiO₂": {"cell": "1.45 nm², 95 atoms before the gas, 1×1 k-points and 570 eV", "whole_molecule": {"held_by": "no bond or hydrogen bond, going by distances", "shortest_distances_Å": {"its H to the face's F": 2.35}, "bader_charge_of_the_bound_molecule_e": 0.04, "binding_energy_eV": {"r²SCAN+rVV10": -0.65, "rev-vdW-DF2": -0.57, "optB88-vdW": -0.86, "HSE06-D3(BJ)": -0.73, "ωB97M-V": -0.72, "spread": "0.29 eV (45%)"}, "vibrations": "calculated", "desorption": {"log10_prefactor_per_second_at_400_C": 16.8, "log10_rate_constant_per_second": {"r²SCAN+rVV10": [11.8, 13.0, "at once"], "rev-vdW-DF2": [12.7, "at once", "at once"], "optB88-vdW": [9.9, 11.4, 12.4], "HSE06-D3(BJ)": [11.2, 12.4, 13.2], "ωB97M-V": [11.2, 12.5, "at once"], "spread": [2.8, null, null]}}}, "fastest_reaction_by_r²SCAN+rVV10_at_400_C": {"equation": "F* + BuSH → SBu* + HF", "sort": "condensation of its S–H with the face's F", "lengths_at_its_top_Å": {"F–Si, parting": 1.92, "H–S, parting": 1.57, "H–F, forming": 1.21, "S–Si, forming": 2.25}, "reaction_energy_with_the_by_product_in_the_gas_eV": {"r²SCAN+rVV10": 0.64, "rev-vdW-DF2": 0.55, "optB88-vdW": 0.4, "HSE06-D3(BJ)": 0.42, "ωB97M-V": 0.56, "spread": "0.24 eV (38%)"}, "desorption_barrier_of_the_by_product_eV": {"r²SCAN+rVV10": 0.32, "rev-vdW-DF2": 0.28, "optB88-vdW": 0.3, "HSE06-D3(BJ)": 0.27, "ωB97M-V": 0.26, "spread": "0.06 eV (19%)"}, "vibrations": "calculated and estimated", "log10_prefactor_per_second_at_400_C": 12.5}, "other_reactions": [{"equation": "BuSH → SBu* + H*, by S–H scission, opening one of the face's Si–O bonds", "doubts": ["Some of these results are doubtful; see the notes after them."], "r²SCAN+rVV10": {"reaction_energy_eV": -0.22}, "notes_on_the_results": {"doubts": ["At 400 °C its product mostly falls back.", "Its top has no imaginary vibration among the atoms that were moved, so it's very flat, or needs more of the face to move."]}}]}}, "inhibitor_layers": {"Mo(110)": {"form": "a layer of C₄H₉S from BuSH, held by S–Mo bonds (BuSH → C₄H₉S* + ½ H₂)", "molecules_in_the_cell": 9, "molecules_per_nm2": 5.9, "height_Å": 7.8, "bonds_to_the_face": {"S–Mo": {"for_each_molecule": 3.0, "mean_Å": 2.52}}, "share_of_the_face_hidden_from_above": 1.0, "widest_opening_from_above_Å": 0.0, "widest_opening_with_one_missing_Å": 0.5, "energy_of_adding_the_first_eV": {"r²SCAN+rVV10": -3.02, "rev-vdW-DF2": -2.81, "optB88-vdW": -2.8, "spread": "0.22 eV (7%)"}, "loss_by_heat": {"equation": "C₄H₉S* → C₄H₉* + S*", "doubts": ["Some of these results are doubtful; see the notes after them."], "reaction_energy_eV": {"r²SCAN+rVV10": -0.21, "rev-vdW-DF2": -0.24, "optB88-vdW": -0.14, "spread": "0.10 eV (48%)"}, "vibrations": "calculated and estimated", "notes_on_the_results": {"doubts": ["By r²SCAN+rVV10 at 400 °C its product mostly falls back, so its rate of crossing is an upper limit on its decomposing by this path.", "In C₄H₉S* → C₄H₉* + S* nothing was followed to the gas. Its products were reached by no joined path, and may still lie far above their lowest places. So the molecule may decompose nearly as fast as it crosses that top.", "Its reaction energy is that of a lower form of the product, to which no way was calculated.", "The layer is crowded, in that its weakest molecule gains 0.7 eV less than a lone one in r²SCAN+rVV10. Any one molecule's loss can relieve that, so a fast loss may only thin the layer."]}}, "loss_by_H₂": {"equation": "C₄H₉S* + H₂ → BuSH + H*", "doubts": ["Some of these results are doubtful; see the notes after them."], "reaction_energy_with_the_by_product_in_the_gas_eV": {"r²SCAN+rVV10": 1.88, "rev-vdW-DF2": 1.78, "optB88-vdW": 2.0, "spread": "0.22 eV (12%)"}, "vibrations": "calculated", "log10_rate_per_molecule_per_second": {"r²SCAN+rVV10": [-10.2, -4.6, -2.1], "rev-vdW-DF2": [-7.8, -3.8, -1.6], "optB88-vdW": [-9.7, -5.4, -2.9], "spread": [2.4, 1.6, 1.3]}, "notes_on_the_results": {"doubts": ["Its saddle is that of one stage of the reaction, and wasn't joined to the reactants and the product, so a higher one may lie on the way.", "The saddle relaxes back to a split H₂, whose energy is known only in r²SCAN+rVV10. The other methods' rates shift that by their median difference in 35 like losses on this face.", "This is of H₂'s binding. No bound state of the whole molecule was found.", "The layer is crowded, in that its weakest molecule gains 0.7 eV less than a lone one in r²SCAN+rVV10. Any one molecule's loss can relieve that, so a fast loss may only thin the layer."]}}}, "fluorinated SiO₂": {"no_layer": "No layer was built, since by r²SCAN+rVV10 the whole molecule leaves within a second even at 100 °C, and no reaction that was found would leave a lasting product within an hour at 1 kPa and up to 400 °C."}}, "precursor_on_a_full_layer": {"Mo(110)": {"note": "These take the layer as given, though r²SCAN+rVV10 doesn't show it to stay at 250 or 400 or 550 °C.", "cell": "1.54 nm², with 214 atoms in the slab and its layer, 2×2 k-points and a cutoff of 510 eV", "doubts": ["Some of these results are doubtful; see the notes after them."], "whole_molecule": {"held_by": "the charge that it has traded with the surface, with no bond or hydrogen bond, going by distances", "shortest_distances_Å": {"its Mo to an inhibitor's H": 2.75}, "height_of_its_Mo_above_the_undisturbed_layer's_highest_heavy_atom_Å": 2.9, "bader_charge_of_the_bound_molecule_e": -0.74, "binding_energy_eV": {"r²SCAN+rVV10": -1.75, "rev-vdW-DF2": -1.33, "optB88-vdW": -1.53, "spread": "0.42 eV (24%)"}, "vibrations": "estimated", "desorption": {"log10_prefactor_per_second_at_400_C": 16.8, "log10_rate_constant_per_second": {"r²SCAN+rVV10": [1.4, 4.8, 7.0], "rev-vdW-DF2": [5.4, 8.0, 9.6], "optB88-vdW": [3.5, 6.5, 8.4], "spread": [4.0, 3.2, 2.6]}}}, "notes_on_the_results": {"doubts": ["The whole precursor binds more strongly once it has entered between the inhibitors, which is listed as a reaction.", "The bound precursor is partly or wholly an ion, with no bond to the face or the layer. Such ions repel, so this binding holds only for about one to a cell, and doesn't show that they would fill the sites. No hybrid checked that transfer of charge, which semilocal functionals tend to overstate."]}}}, "precursor_on_a_layer_with_one_molecule_missing": {"Mo(110)": {"note": "These take the layer as given, though r²SCAN+rVV10 doesn't show it to stay at 250 or 400 or 550 °C.", "cell": "1.54 nm², with 200 atoms in the slab and its layer, 2×2 k-points and a cutoff of 510 eV", "doubts": ["Some of these results are doubtful; see the notes after them."], "not_searched": ["The products of scission of its Mo–Cl bond didn't keep their bonds as DFT relaxed them."], "whole_molecule": {"held_by": "the charge that it has traded with the surface, with no bond or hydrogen bond, going by distances", "shortest_distances_Å": {"its Cl to an inhibitor's H": 2.59}, "height_of_its_Mo_above_the_undisturbed_layer's_highest_heavy_atom_Å": 1.5, "bader_charge_of_the_bound_molecule_e": -0.89, "binding_energy_eV": {"r²SCAN+rVV10": -2.23, "rev-vdW-DF2": -1.7, "optB88-vdW": -1.92, "spread": "0.53 eV (24%)"}, "vibrations": "estimated", "desorption": {"log10_prefactor_per_second_at_400_C": 16.8, "log10_rate_constant_per_second": {"r²SCAN+rVV10": [-3.3, 1.2, 4.1], "rev-vdW-DF2": [1.8, 5.2, 7.3], "optB88-vdW": [-0.2, 3.6, 6.0], "spread": [5.1, 4.0, 3.2]}}}, "fastest_reaction_by_r²SCAN+rVV10_at_400_C": {"doubts": ["Some of these results are doubtful; see the notes after them."], "sort": "an attack at the S that anchors the inhibitor, with a ligand going to the face's Mo", "reaction_energy_eV": {"r²SCAN+rVV10": -4.33, "rev-vdW-DF2": -4.27, "optB88-vdW": -4.29, "spread": "0.06 eV (1%)"}, "vibrations": "estimated", "log10_prefactor_per_second_at_400_C": 12.2, "notes_on_the_results": {"doubts": ["A constrained structure stands in for its transition state, so its rate is rough.", "Its top is a structure with the whole precursor held where its way in between the inhibitors was hardest in the learned potential. That top, and so the barrier, are those of getting in between the inhibitors, and not of the change in bonds.", "The surface without what leaves was built afresh from the undisturbed layer, which gave a lower form than the search's own. No path to that form was searched.", "Other bonds changed too, or an inhibitor was pushed up, and the energies include that."]}}, "notes_on_the_results": {"doubts": ["The whole precursor binds more strongly once it has entered between the inhibitors, which is listed as a reaction.", "The bound precursor is partly or wholly an ion, with no bond to the face or the layer. Such ions repel, so this binding holds only for about one to a cell, and doesn't show that they would fill the sites. No hybrid checked that transfer of charge, which semilocal functionals tend to overstate."]}}}, "comparison": {"about": "These are calculated steps on ideal slabs, and no forecast of whether or where a film grows, even where the methods agree. A rule that we built on such steps called 22 of 50 published cases of selective deposition rightly (44%), where always saying “no selectivity” gets 25. What follows comes from the same states as the rates above. The precursor's uptake is how often an empty site gains it for at least a second. Where the bound molecule stays that long, every collision is assumed to count, less any that a calculated saddle before that state turns back. Otherwise it's the collisions times the chance of its likeliest reaction that leaves its central atom there. It has a range where a product can fall back or carry that atom off, or where the whole molecule, if it ignored its neighbours, would fill most sites but leaves within a second, as the further step that uses that state up takes a second or no time. Where r²SCAN+rVV10 has a by-product leave within that second, its calculated exit is the further step, and gives no range. By our own criterion the inhibitor stays where a lone molecule takes the layer's form within 100 s at 100 Pa, and then can't return to the gas within a second. A form that loses an H to a metal, or an acidic one to a bare metallic nitride's N or a metal's adsorbed O (whose hop to the metal is assumed), stays instead unless it's over 0.2 eV uphill in free energy, with that H adsorbed or gone as H₂ at 0.1 Pa, and always where we lack the H's energy. The layer is then taken to be complete, unless heat removes one of its molecules, or takes one over the top of a scission on a metal (other than a β hydrogen's), within a second, which may only thin it, and the precursor then has no rate. Nor has it where a form that wouldn't last crosses such a top, or loses one of two fragments other than H, sooner than it returns to the gas. Otherwise, where no form stays the surface is taken to be clean, though a few molecules may still break there, and where only another form does, whose layer wasn't calculated, the precursor has no rate. A layer is full by our own cut-off on what a further molecule gains, and a missing molecule's site is as it was before the inhibitor came. Further bonds, cross-links and reactions of a molecule's leftover ligands are left out, and only a few sorts of loss were searched. A form that has given off a by-product is assumed not to return, though on a hydroxylated oxide it might, by taking a neighbouring OH's proton.", "the_inhibitor's_fate": {"Mo(110)": {"r²SCAN+rVV10": ["thins or decomposes", "thins or decomposes", "thins or decomposes"], "rev-vdW-DF2": ["thins or decomposes", "thins or decomposes", "thins or decomposes"], "optB88-vdW": ["thins or decomposes", "thins or decomposes", "thins or decomposes"]}, "fluorinated SiO₂": {"r²SCAN+rVV10": ["reacts too slowly to stay", "reacts too slowly to stay", "reacts too slowly to stay"], "rev-vdW-DF2": ["reacts too slowly to stay", "reacts too slowly to stay", "reacts too slowly to stay"], "optB88-vdW": ["reacts too slowly to stay", "reacts too slowly to stay", "reacts too slowly to stay"], "HSE06-D3(BJ)": ["reacts too slowly to stay", "reacts too slowly to stay", "reacts too slowly to stay"], "ωB97M-V": ["reacts too slowly to stay", "reacts too slowly to stay", "reacts too slowly to stay"]}}, "log10_of_the_precursor's_uptake_on_Mo(110)_over_that_on_fluorinated SiO₂": {"without the inhibitor": {"r²SCAN+rVV10": ["10.7 to 13.8", "9.4 to 14.8", "8.6 to 15.4"], "rev-vdW-DF2": ["11.5 to 15.2", "10.1 to 15.8", "9.1 to 16.2"], "optB88-vdW": ["9.8 to 13.0", "8.8 to 14.1", "8.0 to 14.9"], "spread": [2.2, 1.7, 1.3]}}, "at_400_C": {"without the inhibitor": "By r²SCAN+rVV10, on Mo(110) the precursor binds by 6.8 eV and stays, and is assumed to be taken up at every collision, which is an upper limit, as any barrier on its way in is left out. On fluorinated SiO₂ the precursor is taken up by reacting (MoCl₅ → MoCl₄* + Cl*, opening one of the face's Si–O bonds), at under 10^-10 s⁻¹, or at about 10^-5 s⁻¹ if the product of another path (F* + MoCl₅ → Cl* + MoFCl₄), which can fall back or desorb, is used up at once. On fluorinated SiO₂ that reaction may have an easier way than the one that is given, so the rate may be too low. Its calculated uptake is at least tenfold faster on Mo(110) by all 3 methods."}}}